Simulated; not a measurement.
{"formula": "K2Hg2CdTe4", "space_group": "C2/m", "property": "relaxed structure and formation energy", "method": {"name": "r²SCAN+rVV10", "program": "dft"}, "notes": ["A learned potential took the relaxation's first steps, and DFT finished it. No distortion of lower symmetry was looked for, except any that an order of spins or orbitals brings, so the crystal may be unstable against one.", "The values with spin–orbit coupling rest on a further run, with no atom moved. All the others leave it out.", "The hull is built from a list of measured and predicted phases of these elements, in the same method. Most of those were relaxed by a learned potential and then loosely by DFT, which in a few left the potential's cell as it was.", "A label such as Te1 counts that element's sites, in the structure's order.", "Our list of phases has no other structure of this formula, so none was compared.", "Without spin–orbit coupling, a narrow gap in r²SCAN+rVV10 of a compound of Sb, Te, Hg or Tl can be too wide as well as too narrow."], "caution": "Some of these results are doubtful; see the notes after them.", "structure": {"cell": {"a": 17.527, "b": 4.4, "c": 8.173, "beta": 108.86}, "sites": [["K", "4i", 0.1238, 0, 0.5615], ["Hg", "4i", 0.3324, 0, 0.0126], ["Cd", "2a", 0, 0, 0], ["Te", "4i", 0.2143, 0, 0.2184], ["Te", "4i", 0.49, 0, 0.2386]], "relaxed_in": "r²SCAN+rVV10", "before_relaxation": {"source": "a calculated one from the Alexandria database", "space_group": "C2/m", "cell": {"a": 18.206, "b": 4.474, "c": 8.231, "beta": 108.09}, "sites": [["K", "4i", 0.1243, 0, 0.5561], ["Hg", "4i", 0.3327, 0, 0.0067], ["Cd", "2a", 0, 0, 0], ["Te", "4i", 0.2172, 0, 0.2184], ["Te", "4i", 0.4855, 0, 0.2344]]}}, "values": {"formation_energy_eV_per_atom": -0.609, "energy_above_hull_meV_per_atom": 47, "cohesive_energy_eV_per_atom": 2.24, "band_gap_eV": 0.66, "gap_is_direct": false, "least_direct_gap_eV": 1.0, "density_g_per_cm3": 6.14, "volume_Å3_per_atom": 33.14, "magnetic_order": "none", "formation_energy_with_spin_orbit_eV_per_atom": -0.613, "band_gap_with_spin_orbit_eV": 0.7, "least_direct_gap_with_spin_orbit_eV": 0.93, "dimensions_of_bonding": 3, "is_polar": false, "nearest_neighbours_Å": {"Hg–Te": 2.78, "Cd–Te": 2.98, "K–Te": 3.58}, "neighbours": {"K": "7 Te at 3.58 to 3.69 Å", "Hg": "4 Te (1 at 2.78, 2 at 2.84 and 1 at 3.06 Å) [HgTe₄ tetrahedron, angles 101 to 117°]", "Cd": "6 Te (4 at 2.98 and 2 at 3.60 Å) [CdTe₆ octahedron, uneven bonds, angles 85 to 95°]", "Te1": "3 Hg (2 at 2.84 and 1 at 3.06 Å), 3 K (2 at 3.58 and 1 at 3.64 Å) and 1 Cd at 3.60 Å", "Te2": "1 Hg at 2.78 Å, 2 Cd at 2.98 Å and 4 K (2 at 3.65 and 2 at 3.69 Å)"}, "shortest_distances_of_other_pairs_Å": {"Hg–Hg": 3.58, "Hg–Cd": 3.7, "K–Hg": 3.98}, "lowest_mixture_of_other_formulas": [{"formula": "K2Hg3Te4", "space_group": "Pbcn", "share_of_atoms": 0.667, "formation_energy_eV_per_atom": -0.582, "structure_is_by_analogy": true}, {"formula": "K2Cd3Te4", "space_group": "Pnma", "share_of_atoms": 0.333, "formation_energy_eV_per_atom": -0.804, "structure_is_from": "the Materials Project"}], "energy_above_that_mixture_meV_per_atom": 47}, "notes_on_the_results": {"notes": ["With a gap as narrow as this crystal's, r²SCAN+rVV10 can put the wrong valley lowest, as it does in Ge.", "Through its 4 Te, Hg shares edges with 2 Hg and 2 Cd, and corners with 2 Hg (Hg–Te–Hg 101°) and 1 Cd. Through its 6 Te, Cd shares edges with 4 Hg and 2 Cd, and corners with 2 Hg. That count leaves out K.", "The formation energy is relative to bcc K, solid Hg, hcp Cd and trigonal Te.", "No moments survive from a start with parallel spins.", "The band gap is indirect, from the zone-boundary point k = (0.5, 0.5, 0) to a point near k = (0.48, 0, −0.3). The least direct gap lies at a point near k = (0.52, 0, −0.29). Here k is in the reciprocal axes of the conventional cell."], "on_the_method": {"known_error": "On compounds with a large volume per atom in our tests, it missed measured formation enthalpies by 0.06 eV per atom and volumes by 1.7% on average. Its competing phases and elements may have used any of our builds. Put on one zero, their energies agreed within 0.13 meV per atom in nine of ten, but about one magnetic run in fifty ended in another state."}}, "run_times": {"relaxation_and_ground_state": ["The learned potential PET-MAD, first guess at the structure, which DFT may not use (9 atoms): 8 s on 4 vCPUs (AMD EPYC).", "r²SCAN+rVV10 single point, 2 runs (9 atoms): 11 s (48 k-points) and 21 s (36 k-points, spin-polarised) on 4 vCPUs (Intel Xeon).", "r²SCAN+rVV10 single point, 2 runs (9 atoms): 13 s (192 k-points) and 13 s (144 k-points) on 16 vCPUs (Intel Xeon).", "r²SCAN+rVV10 relaxation, 2 runs (9 atoms): 12 s (36 k-points, 8 steps) and 18 s (80 k-points, 4 steps) on 16 vCPUs (Intel Xeon).", "r²SCAN+rVV10 single point with band energies, 3 runs (9 atoms, 80 k-points): from 11 s (bands at 33 k-points) to 28 s (bands at 142 k-points) on 16 vCPUs (Intel Xeon), summing to 52 s.", "r²SCAN+rVV10+SOC single point with band energies (9 atoms, 48 k-points, bands at 11 k-points): 27 s on 16 vCPUs (Intel Xeon).", "Together these used 39 vCPU-minutes."]}}